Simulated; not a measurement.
{"film": "amorphous In–Ga–Zn oxide (In:Ga:Zn = 1:2:1)", "defect": "an oxygen vacancy", "series": "Oxygen vacancies in amorphous In–Ga–Zn oxide (In:Ga:Zn = 1:2:1), from site to site", "method": "Plane-wave PAW DFT in our DFT code, at the one k-point (¼, ¼, ¼) and at the film's own fixed lattice. r²SCAN found the structures, with the middle of a smooth cutoff at 330 eV in the searches and then at 540 eV. HSE06, DD-PBE0 and HISS are single points at those structures, at 510 eV. DD-PBE0 has 1/ε∞ = 0.287 of exact exchange, by the film's calculated ε∞, and HISS is a double range-separated hybrid. An even number of electrons was relaxed without spin, and then tested for a lower magnetic state in r²SCAN, but in the hybrids only at saddles with a narrow gap. \"HSE06, relaxed\" is no single point, but has each structure converged again in HSE06. At each charge DFT relaxed starting structures about the site, and for a full shell that stayed there a learned potential proposed more. The lowest form at the site was taken, which needn't be the lowest in the cell. Where hops were searched, it then settled, step by step, into any lower minimum that it reaches with its electrons kept, either over less than 0.2 eV or, if that minimum is no hop away, by a way no higher than its lowest hop. Values are for the settled form unless they say otherwise. A vacancy lies at that O site of the perfect film which is left over when all O are matched to those by the least movement, so it can move while trapped electrons stay on some of the same metals. An ionised one often settles at another site, and its main level then includes that move. Annealing, which wasn't done, would let an ionised one find lower sites and the glass close up further about it, and so raise its levels. A formation energy has the Fermi level at the conduction edge, counts O from ½O₂ and H from ½H₂ at rest, and has Kumagai and Oba's correction for a charge's images. A level (q/q′) is the Fermi level at which those charges tie. Levels are counted from the same method's conduction edge in the perfect cell, with its atoms at rest, so a negative one is in the gap and a positive one in the band. That edge is at Γ, from a 2×2×2 mesh. Electrons that spread over more than a quarter of the atoms are the band's, and give no value. Atoms' shares and charges, lengths and harmonic wavenumbers are r²SCAN's. A free energy adds the ideal gas and three modes for each atom that comes or goes, and no other change in the film's vibrations or edges. To see whether the glass itself had relaxed, each full shell's form was undone, with any missing O put back in the best of up to 25 holes. A form one hop away wasn't, and may include such a gain. It's the end of one of the lowest few hops, and others may end lower. In, Ga and Zn count as bonded to O within 2.65, 2.35 and 2.5 Å, and to H within 2.45, 2.2 and 2.25. A bond to O is broken or made if it passes that by 0.15 Å on both sides. Coordinates are in Å from the O, the vacant site, the H or the middle of two H.", "film's_making": "The film is modelled by 8 cubic, periodic and stoichiometric cells of 171 atoms, with no surface and no hydrogen of their own. A learned potential cooled each from a melt, at 10 K/ps from 1,900 to 700 K, at no pressure. r²SCAN relaxed the cells to zero pressure, though a cube keeps a shear stress of about 1 GPa, and aged them: it put a vacancy (neutral, and +2) or a proton at each O, or a hydride beside each metal atom, relaxed, undid that and relaxed again, and kept any form that was over 0.04 eV lower with no O–O or metal–metal bond. A wider search can still find lower ones. A sputtered or ALD film isn't made so, and its structure may differ.", "known_errors": "At 34 sites r²SCAN's search was repeated with twice the effort and another seed. Of their 60 forms, 49 kept their energy within 0.05 eV. Seven came out lower, by up to 0.4 eV (about 30% of r²SCAN's gap), and four higher, by up to 0.75. Forms in five compositions were relaxed again in cells eight times as large, in r²SCAN at the lower cutoff and with no new search. Some bare vacancies then gave their electrons to the band, and fell by 0.4 to 1.5 eV (30% of r²SCAN's gap or more), so the small cell can hold forms that a film wouldn't. They were all three neutral ones whose filled level lay within 0.3 eV of the conduction edge, three of 13 from there to 0.7, and seven of nine at +1 within 0.6, but none of 13 deeper forms. With electrons kept at the defect, 39 levels moved by 0.05 eV (root mean square; 4% of that gap), and 81 formation energies by 0.06, but 20 others, in which more than five atoms move over 0.5 Å, by 0.18 (15%). At the same structures, 16 r²SCAN levels differed in VASP by 0.04 eV, and 40 formation energies by 0.07 (root mean squares; 3 and 5% of the gap). From each method's conduction edge, 29 levels lay on average 0.57 eV higher in r²SCAN than in the RPA with G₀W₀'s edge, and 0.40 higher in HSE06 (19 and 14% of G₀W₀'s gap). DD-PBE0's and HISS's differed from the RPA's by 2 and 5% of it (root mean squares), though their gaps are 17% wider. Where the ionised vacancy barely stays at its site, how far it settles depends on the search. ", "lab_check": "We found no measured thermodynamic level or formation energy of this defect in an amorphous film, so those and their trends with composition are unchecked. In crystalline ZnO, each method makes the vacancy deep, with no stable +1 charge, as is observed. Its filled level's depth there was 32% (1.0 eV) less than its absorption peak's energy in HSE06, which misses our bar of 0.8 eV, and 9 to 11% less in DD-PBE0 and HISS. With no bar set, 53 neutral vacancies' filled levels in amorphous InGaZnO₄ were compared with the mean optical depths of states in two sorts of transistor, which were put down to vacancies only by comparison with DFT. On average HSE06's were 17 and 31% too shallow, DD-PBE0's 36 and 13% too deep, and HISS's within 15%. HSE06's gap of amorphous InGaZnO₄ is 21% under measured ones, and DD-PBE0's and HISS's are 8 to 9% over.", "cell": {"atoms": "In18 Ga36 Zn18 O99", "side_Å": 12.97, "film's_density_g/cm³": 5.66}, "site": "cell 4, site 139 (Ga3), an O that was chosen at random, apart from its cell's others", "that_O_in_the_perfect_film": {"its_metals_(and_how_many_O_each_has)": "Ga at 1.82 Å (4 O), Ga at 1.85 Å (4 O), Ga at 2.09 Å (5 O)", "Bader_charge_e": -1.32, "electron's_potential_energy_over_the_mean_at_O_eV": -0.16, "atoms_within_3.5_Å_xyz": "O 0.00 0.00 0.00; Ga -0.66 -1.11 1.28; Ga 1.03 1.47 0.45; Ga -0.89 0.23 -1.87; O 0.80 0.56 -2.55; O 0.31 2.70 -0.78; O -2.26 1.24 -1.21; O -2.49 -0.57 1.58; O 2.82 0.96 0.46; O 0.53 -1.39 2.65; O -1.18 -2.76 0.48; O -1.17 -1.54 -2.36; O -0.96 0.96 2.88; O 1.05 2.64 1.85; Zn -3.29 0.78 0.27"}, "cell's_gap_eV": {"r²SCAN": 1.41, "HSE06": 2.56, "DD-PBE0": 3.64, "HISS": 3.5, "HSE06, relaxed": 2.61}, "calculated_static_permittivity_in_the_correction": 12.2, "charges": [{"charge": "+2", "starting_structures": "28, of which 4 went to another place or bonding", "film's_change": {"furthest_move": "Ga by 1.47 Å", "move_over_0.5_Å": "4 Ga, 2 O and 1 In", "bonds_broken": "1 In–O and 1 Ga–O", "bonds_made": "1 In–O and 3 Ga–O"}, "atoms_within_3.5_Å_xyz": "O 0.70 0.46 -2.33; Ga -0.88 -1.56 1.75; Ga -1.11 0.15 -2.44; O 0.21 2.77 -0.67; O -2.25 1.11 -1.41; O -2.42 -0.49 1.48; O 0.64 -1.31 2.64; O -0.98 -2.84 0.38; O -0.90 0.98 2.88; Ga 1.85 2.67 0.23; Zn -3.23 0.82 0.14; O -1.22 -1.67 -2.64; O 3.07 1.29 0.66; Zn 1.99 -0.89 -2.61; Ga 0.94 2.31 -2.33", "formation_energy_eV": {"r²SCAN": 4.15, "HSE06": 4.44, "DD-PBE0": 5.36, "HISS": 5.44, "HSE06, relaxed": 4.5}, "of_which_the_images'_correction_in_r²SCAN_eV": 0.42, "a_lower_form_one_hop_away": {"hop": "the vacancy moves", "barrier_in_r²SCAN_eV": 0.82, "formation_energy_eV": {"r²SCAN": 3.14, "HSE06": 3.3, "DD-PBE0": 4.24, "HISS": 4.27, "HSE06, relaxed": 3.37}}}, {"charge": "+1", "starting_structures": "5, of which 1 gave electrons to the conduction band", "trapped_electrons": {"of_the_highest_filled_level": "Ga with 3 O has 45% (and gains 0.58 e)"}, "film's_change": {"furthest_move": "Ga by 1.44 Å", "move_over_0.5_Å": "3 Ga and 1 In", "bonds_broken": "1 Ga–O", "bonds_made": "1 Ga–O"}, "trapped_electrons'_Kohn–Sham_level_eV": {"r²SCAN": -0.66, "HSE06": -1.19, "DD-PBE0": -2.14, "HISS": -1.78, "HSE06, relaxed": -1.22}, "formation_energy_eV": {"r²SCAN": 4.52, "HSE06": 4.7, "DD-PBE0": 5.2, "HISS": 5.39, "HSE06, relaxed": 4.73}, "of_which_the_images'_correction_in_r²SCAN_eV": 0.12}, {"charge": "0", "starting_structures": "26, of which 2 gave electrons to the conduction band", "trapped_electrons": {"in_a_bond_whose_level_is_mixed_with_r²SCAN's_highest_valence_state,_or_lies_under_it": "Ga with 3 O (and gains 0.66 e), Ga with 3 O (and gains 0.56 e)", "closest_of_those_metals": "Ga–Ga at 2.52 Å, against 3.19 in the perfect film"}, "film's_change": {"furthest_move": "Ga by 0.56 Å", "move_over_0.5_Å": "2 Ga", "bonds_broken": "1 Ga–O"}, "atoms_within_3.5_Å_xyz": "Ga -0.46 -0.76 1.26; Ga 0.89 1.26 0.61; O 0.70 0.39 -2.28; Ga -1.11 0.11 -2.37; O 0.22 2.57 -0.65; O -1.04 -2.56 0.51; O -2.29 1.01 -1.33; O -2.42 -0.44 1.57; O 2.75 0.90 0.47; O 0.48 -1.41 2.76; O -0.95 1.00 3.00; O -1.24 -1.70 -2.62; Ga 1.00 2.25 -2.30; Zn -3.28 0.82 0.23; O 1.05 2.63 1.89", "trapped_electrons'_Kohn–Sham_level_eV": {"HSE06": -2.17, "DD-PBE0": -3.16, "HISS": -2.87, "HSE06, relaxed": -2.18}, "formation_energy_eV": {"r²SCAN": 3.49, "HSE06": 3.27, "DD-PBE0": 3.32, "HISS": 3.56, "HSE06, relaxed": 3.28}}], "level_(+2/0)_from_the_conduction_edge_eV": {"r²SCAN": -0.33, "HSE06": -0.58, "DD-PBE0": -1.02, "HISS": -0.94, "HSE06, relaxed": -0.61}, "that_level_with_the_lower_forms_one_hop_away_eV": {"r²SCAN": 0.17, "HSE06": -0.01, "DD-PBE0": -0.46, "HISS": -0.36, "HSE06, relaxed": -0.05}, "stable_charge_at_the_conduction_edge,_before_any_hop": {"r²SCAN": "0", "HSE06": "0", "DD-PBE0": "0", "HISS": "0", "HSE06, relaxed": "0"}, "those_methods_agree_on_it": true, "levels_with_every_charge_at_the_chosen_site_eV": {"(+2/+1)": {"r²SCAN": 0.37, "HSE06": 0.27, "DD-PBE0": -0.16, "HISS": -0.05, "HSE06, relaxed": 0.23}, "(+1/0)": {"r²SCAN": -1.03, "HSE06": -1.43, "DD-PBE0": -1.88, "HISS": -1.83, "HSE06, relaxed": -1.45}}, "correlation_energy_U_there,_the_second_electron's_level_less_the_first's_eV": {"r²SCAN": -1.4, "HSE06": -1.69, "DD-PBE0": -1.72, "HISS": -1.77, "HSE06, relaxed": -1.68}, "repeats": [{"method": "Exact exchange with RPA correlation in our DFT code, on r²SCAN's orbitals, with a screening cutoff of 200 eV and at the same k-point and structures. The program warns of so coarse a mesh, but in one InGaZnO₄ cell a 2×2×2 one moved a level and two barriers by under 0.01 eV (about 1% of a barrier). The gap and the edge are G₀W₀'s, on r²SCAN, with a 2×2×2 mesh and a screening cutoff of 100 eV, and the images' correction is r²SCAN's.", "cell's_gap_eV": 3.09, "level_(+2/0)_from_the_conduction_edge_eV": -0.97}], "notes": ["At charge +2, the film doesn't go back once the defect is undone, but in r²SCAN stays 0.08 eV over where it began.", "In r²SCAN, the other charge is the stable one after that hop."], "note_on_the_runs": "A run of rough relaxations has up to four, with the time of all and the steps of the longest.", "run_times": ["rough r²SCAN relaxations of a search, in our DFT code, 24 runs (170 to 171 atoms): 53 to 564 s each on 8 vCPUs (AMD EPYC).", "relaxations with a learned potential, and not DFT, 2 runs (170 atoms): 6 to 9 s each on one shared H100.", "r²SCAN relaxation and single point, in our DFT code, 4 runs (170 to 171 atoms): 259 to 344 s each on 8 vCPUs (AMD EPYC).", "single points in HSE06, DD-PBE0, HISS, with the search for lower states, in our DFT code, 3 runs (170 to 171 atoms): 48 to 73 s each on one H200.", "HSE06 relaxation and single point, in our DFT code, 3 runs (170 to 171 atoms): 22 to 28 s each on one H200.", "rough r²SCAN relaxations of a search, in our DFT code, 3 runs (170 atoms): 184 to 355 s each on 4 vCPUs (AMD EPYC).", "single points in HSE06, DD-PBE0, HISS, with the search for lower states, in our DFT code (170 atoms): 7,870 s on 16 vCPUs (Intel Xeon).", "HSE06 relaxation and single point, in our DFT code (170 atoms): 56 s on one H100.", "the molecule O₂ in each method, in our DFT code (2 atoms): 88 s on one H200.", "r²SCAN force constants by finite differences, in our DFT code (171 atoms): 275 s on 8 vCPUs (Intel Xeon).", "single point with r²SCAN, then GW, in our DFT code (171 atoms): 38 s on one H200.", "single point with r²SCAN, then the RPA, in our DFT code, 2 runs (170 atoms): 95 to 97 s each on one H200.", "rough r²SCAN relaxations of a search, in our DFT code (171 atoms): 12 s on one H200.", "r²SCAN relaxation and single point, in our DFT code (171 atoms): 13 s on one H200.", "single points in r²SCAN, HSE06, DD-PBE0, HISS, with the search for lower states, in our DFT code (171 atoms): 143 s on one H200.", "single points in HSE06, with the search for lower states, in our DFT code (171 atoms): 35 s on one H200."]}